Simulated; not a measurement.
{"formula": "K3Ta2AsSe11", "space_group": "Cc", "property": "relaxed structure and ground state", "method": {"name": "vdW-DF-cx", "program": "VASP 6.6.1", "in_general": "The crystal is relaxed with density functional theory in VASP, a plane-wave PAW code, using vdW-DF-cx, a nonlocal van der Waals functional, with spin. DFT starts from a learned potential's guess (PET-MAD or PET-OMat) where that lies near the starting structure, and from the starting structure too where the guess goes far. A few collinear magnetic orders are tried wherever a moment survives, and the relaxation keeps the starting symmetry unless such an order lowers it. All this is at 0 K, for perfectly ordered crystals, without zero-point energy, spin–orbit coupling or a Hubbard U. VASP gives the energies, forces and stresses, and our own optimiser moves the atoms and the cell, with the stress corrected for the finite cutoff."}, "structure": {"cell": {"a": 14.818, "b": 12.874, "c": 9.844, "beta": 99.73}, "sites": [["K", "4a", 0, 0.0698, 0], ["K", "4a", 0.1173, 0.4182, 0.7541], ["K", "4a", 0.2442, 0.0735, 0.6578], ["Ta", "4a", 0.2007, 0.2279, 0.268], ["Ta", "4a", 0.3821, 0.2959, 0.0797], ["As", "4a", 0.4643, 0.158, 0.8039], ["Se", "4a", 0.0377, 0.1695, 0.6658], ["Se", "4a", 0.0861, 0.3142, 0.0735], ["Se", "4a", 0.1183, 0.3468, 0.4273], ["Se", "4a", 0.1271, 0.0752, 0.3273], ["Se", "4a", 0.2057, 0.2038, 0.0041], ["Se", "4a", 0.2962, 0.4698, 0.0235], ["Se", "4a", 0.3074, 0.4056, 0.2533], ["Se", "4a", 0.3328, 0.2476, 0.4807], ["Se", "4a", 0.3704, 0.1549, 0.2837], ["Se", "4a", 0.3936, 0.3252, 0.8193], ["Se", "4a", 0.3895, 0.0969, -0.0016]], "relaxed_in": "vdW-DF-cx", "starting_structure": "a measured one from the Crystallography Open Database", "before_relaxation": {"space_group": "Cc", "cell": {"a": 14.924, "b": 12.938, "c": 9.943, "beta": 100.32}, "sites": [["K", "4a", 0, 0.0675, 0], ["K", "4a", 0.1196, 0.4193, 0.7515], ["K", "4a", 0.2468, 0.0768, 0.6657], ["Ta", "4a", 0.2014, 0.2274, 0.272], ["Ta", "4a", 0.3861, 0.2904, 0.0871], ["As", "4a", 0.4651, 0.1494, 0.818], ["Se", "4a", 0.0383, 0.1704, 0.6733], ["Se", "4a", 0.0902, 0.3098, 0.0718], ["Se", "4a", 0.1208, 0.3481, 0.4265], ["Se", "4a", 0.1297, 0.0765, 0.3289], ["Se", "4a", 0.2062, 0.2015, 0.0126], ["Se", "4a", 0.3006, 0.4625, 0.0241], ["Se", "4a", 0.3089, 0.4046, 0.2488], ["Se", "4a", 0.3337, 0.2471, 0.4821], ["Se", "4a", 0.3703, 0.1554, 0.2944], ["Se", "4a", 0.3952, 0.3136, 0.828], ["Se", "4a", 0.4006, 0.0925, 0.0125]]}}, "values": {"volume_Å3_per_atom": 27.22, "density_g_per_cm3": 5.11, "formation_energy_eV_per_atom": -0.721, "band_gap_eV": 1.06, "least_direct_gap_eV": 1.14, "magnetic_order": "none"}, "measured": ["Measured at an unlisted temperature: a = 14.924 Å, b = 12.938 Å, c = 9.943 Å and β = 100.32° (Do and Kanatzidis, Journal of Alloys and Compounds 381, 41, 2004; COD 1536479). The relaxed volume is 2.0% smaller. In the measured cell, the relaxed fractional coordinates put every atom within 0.16 Å of its measured place. One Se atom's nearest Se in the measured crystal lies at 2.38 Å, and in the relaxed one those two lie 2.46 Å apart. Either the calculation or the measurement may be at fault, since published coordinates are often much less sure than the cell."], "notes_on_the_results": {"notes": ["Relaxed K₃Ta₂AsSe₁₁: space group Cc, 34 atoms in the primitive cell, 27.22 Å³ per atom, 5.11 g/cm³", "Neighbours: K1 has 11 Se at 3.32 to 3.98 Å [1 more Se at 4.40 Å]. K2 has 11 Se at 3.35 to 4.04 Å and 1 As at 3.91 Å [1 more Se at 4.21 Å]. K3 has 9 Se at 3.23 to 3.93 Å and 1 As at 3.51 Å [1 more Se at 4.09 Å]. Ta1 and Ta2 have 7 Se at 2.36 to 2.85 Å [distorted TaSe₇ pentagonal bipyramid]. As has 3 Se (1 at 2.40, 1 at 2.41 and 1 at 2.50 Å) and 2 K at 3.51 and 3.91 Å. Se1 and Se4 have 1 Ta at 2.36 to 2.37 Å and 4 K at 3.23 to 3.66 Å. Se2 has 1 Se at 2.46 Å, 1 Ta at 2.59 Å (Se–Se–Ta 63°) and 3 K (1 at 3.43, 1 at 3.52 and 1 at 3.87 Å). Se3 has 1 As at 2.40 Å, 1 Ta at 2.64 Å (As–Se–Ta 100°) and 2 K at 3.35 and 3.47 Å. Se5 has 1 Se at 2.46 Å, 2 Ta at 2.63 and 2.85 Å and 4 K at 3.50 to 3.93 Å. Se6 has 1 Se at 2.39 Å, 1 Ta at 2.59 Å (Se–Se–Ta 63°) and 3 K (1 at 3.33, 1 at 3.48 and 1 at 4.04 Å). Se7 has 1 Se at 2.39 Å, 2 Ta at 2.60 and 2.80 Å and 2 K at 3.44 and 3.62 Å. Se8 has 1 Se at 2.42 Å, 1 Ta at 2.63 Å (Se–Se–Ta 64°) and 2 K at 3.25 and 3.40 Å. Se9 has 2 Se at 2.42 and 2.97 Å, 2 Ta at 2.66 and 2.73 Å and 2 K at 3.59 and 3.84 Å. Se10 has 1 As at 2.41 Å, 1 Ta at 2.62 Å (As–Se–Ta 92°) and 4 K at 3.82 to 4.21 Å. Se11 has 1 As at 2.50 Å, 1 Ta at 2.69 Å, 1 Se at 2.97 Å and 3 K (1 at 3.61, 1 at 3.68 and 1 at 3.86 Å). The shortest Ta–Ta distance is 3.62 Å.", "Formation energy: −0.721 eV per atom, from bcc K (space group Im-3m), bcc Ta (space group Im-3m), grey As (space group R-3m) and trigonal Se (space group P3_121).", "Magnetism: no moments survive from a start with parallel spins.", "Band gap (vdW-DF-cx): 1.06 eV, indirect, from a point near k = (0, 0.6, 0) to a point near k = (0.83, 0, −0.58). The least direct gap is 1.14 eV, at a point near k = (0.76, 0.07, 0.38). Here k is in the reciprocal axes of the conventional cell."]}, "run_times": {"this_calculation": ["The learned potential PET-MAD, first guess at the structure, which DFT may not use (34 atoms): 11 s on 4 vCPUs (Intel Xeon).", "VASP, vdW-DF-cx single point, 2 runs (34 atoms): 4.3 min (9 k-points, spin-polarised, light settings) and 11 min (24 k-points) on 32 vCPUs.", "The learned potential PET-OMat, finite-difference Hessian to precondition DFT's relaxation (34 atoms): 14 s on 4 vCPUs (Intel Xeon).", "VASP, vdW-DF-cx relaxation (34 atoms, 9 k-points, 6 steps): 20 min on 32 vCPUs (AMD EPYC).", "VASP, vdW-DF-cx single point with band energies (34 atoms, 12 k-points, bands at 168 k-points): 72 min on 32 vCPUs (Intel Xeon).", "Together these used 57 vCPU-hours."]}}